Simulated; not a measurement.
{"material": "amorphous Si₀.₇Sr₀.₃O₁.₇ on GaN", "family": "amorphous insulators on GaN and silicon carbide", "design": {"channel": "GaN", "host": "Si", "guest": "Sr", "share": 0.3, "nitrogen": 0}, "what": "one periodic stack of amorphous Si₀.₇Sr₀.₃O₁.₇ and GaN(0001), with two interfaces", "formula": "Ga120Sr13H18N120O82Si30", "method": "Quenched from the melt with the learned potential PET-MAD, and partly relaxed in r²SCAN with the channel's inner planes held. The barriers use this stack's line-up, HSE06 edges for the channel, and dielectric-dependent PBE0 edges for the vibrating glass. The channel is two mirrored halves, whose backs are capped with hydrogen and face each other across a gap.", "check_against_measurements": {"summary": "Barriers for holes were compared with 18 photoemission values from three groups, mostly of simple oxides on GaN. A change of insulator within one group's values was 0.63 eV off, against 1.03 eV for predicting no change, but among the metal oxides alone it was hardly better than predicting no change. Barriers for electrons failed the same check (1.6 eV off, no better than no change), and oxynitrides, the interface's own dipole and the other properties are unchecked.", "properties": {"barrier for holes": {"bar": "missed, with an error in a change of 0.63 eV, where 0.5 was allowed and predicting no change gives 1.03", "least_change_taken_as_resolved": "0.65 eV"}}, "failed": {"barrier for electrons": "an error in a change of 1.63 eV, against a bar of 0.50 and 1.60 for predicting no change"}}, "known_limit": "Against 12 measured cases on GaN and SiC, ten of this method's conduction edges were within about 0.8 eV, as often high as low. MgO's was about 3 eV too low, and that of an oxide of Al and Ti 1.5 eV too high. So a change in the barrier for electrons between insulators was no better than predicting none.", "caveats": ["By our own rule, a cell is partly crystallised if its cations' strongest Bragg peak is over half a perfect crystal's. Glassy ones have 0.15 to 0.4 of it, and some lie between.", "The hybrid's gaps of these glasses can miss those of real films by about 2 eV either way. Silica's is 9.9 eV against a measured 8.9 (Afanas'ev and Stesmans, 2000), and MgO's barriers on GaN are 2.3 eV for holes and 0.1 for electrons, against a measured 1.2 and 2.8 (Supardan and colleagues, 2019)."], "against_photoemission": "This very pair wasn't compared. In the check's SiO₂ on GaN, the barrier for holes is within 0.1 eV of the median of 2 series of measurements (whose values span 1.2 eV). This design may miss by another amount.", "quench_ps": 13.8, "partly_crystallised": false, "strongest_bragg_peak_of_the_cations": 0.17, "barriers_ev": {"electrons": 2.884, "holes": 1.885}, "r2scan_gap_at_one_k_point_ev": 1.714, "largest_force_left_ev_angstrom": 0.109, "structure_from_learned_potential": {"lattice_angstrom": [[9.567, 5.524, 0.0], [-9.567, 5.524, 0.0], [0.0, 0.0, 47.607]], "sites_fractional": [["Ga", 0.0003, 0.4979, 0.5901], ["Ga", 0.1704, 0.8344, 0.5891], ["Ga", 0.0027, 0.9985, 0.5843], ["Ga", 0.1687, 0.3419, 0.5928], ["Ga", 0.3369, 0.6693, 0.5895], ["Ga", 0.3453, 0.176, 0.5921], ["Ga", 0.5093, 0.5043, 0.5894], ["Ga", 0.6683, 0.834, 0.5888], ["Ga", 0.5029, 0.0026, 0.5886], ["Ga", 0.672, 0.335, 0.5872], ["Ga", 0.8392, 0.6768, 0.5892], ["Ga", 0.8334, 0.1668, 0.5893], ["N", 0.1673, 0.6647, 0.5759], ["N", 0.3358, 0.0069, 0.5764], ["N", 0.1718, 0.1721, 0.5798], ["N", 0.3381, 0.5016, 0.5776], ["N", 0.5036, 0.8355, 0.5754], ["N", 0.5034, 0.3362, 0.5749], ["N", 0.6707, 0.6697, 0.575], ["N", 0.8371, 0.0005, 0.5756], ["N", 0.6689, 0.1667, 0.5749], ["N", 0.8383, 0.5075, 0.5767], ["N", 0.0096, 0.8376, 0.5739], ["N", 0.002, 0.3312, 0.5759], ["Ga", 0.1665, 0.666, 0.5351], ["Ga", 0.3335, 0.0014, 0.5353], ["Ga", 0.1694, 0.1693, 0.5355], ["Ga", 0.3341, 0.5003, 0.5357], ["Ga", 0.5003, 0.8334, 0.5347], ["Ga", 0.5, 0.3335, 0.5346], ["Ga", 0.667, 0.6666, 0.5346], ["Ga", 0.8326, 0.9999, 0.5343], ["Ga", 0.6667, 0.1663, 0.5344], ["Ga", 0.8346, 0.5015, 0.5351], ["Ga", 0.0013, 0.8326, 0.5335], ["Ga", 0.0005, 0.333, 0.5352], ["N", 0.0, 0.5, 0.5214], ["N", 0.1667, 0.8333, 0.5214], ["N", 0.0, 0.0, 0.5214], ["N", 0.1667, 0.3333, 0.5214], ["N", 0.3333, 0.6667, 0.5214], ["N", 0.3333, 0.1667, 0.5214], ["N", 0.5, 0.5, 0.5214], ["N", 0.6667, 0.8333, 0.5214], ["N", 0.5, 0.0, 0.5214], ["N", 0.6667, 0.3333, 0.5214], ["N", 0.8333, 0.6667, 0.5214], ["N", 0.8333, 0.1667, 0.5214], ["Ga", 0.0, 0.5, 0.4802], ["Ga", 0.1667, 0.8333, 0.4802], ["Ga", 0.0, 0.0, 0.4802], ["Ga", 0.1667, 0.3333, 0.4802], ["Ga", 0.3333, 0.6667, 0.4802], ["Ga", 0.3333, 0.1667, 0.4802], ["Ga", 0.5, 0.5, 0.4802], ["Ga", 0.6667, 0.8333, 0.4802], ["Ga", 0.5, 0.0, 0.4802], ["Ga", 0.6667, 0.3333, 0.4802], ["Ga", 0.8333, 0.6667, 0.4802], ["Ga", 0.8333, 0.1667, 0.4802], ["N", 0.1667, 0.6667, 0.4668], ["N", 0.3333, 1.0, 0.4668], ["N", 0.1667, 0.1667, 0.4668], ["N", 0.3333, 0.5, 0.4668], ["N", 0.5, 0.8333, 0.4668], ["N", 0.5, 0.3333, 0.4668], ["N", 0.6667, 0.6667, 0.4668], ["N", 0.8333, 1.0, 0.4668], ["N", 0.6667, 0.1667, 0.4668], ["N", 0.8333, 0.5, 0.4668], ["N", 0.0, 0.8333, 0.4668], ["N", 1.0, 0.3333, 0.4668], ["Ga", 0.1667, 0.6667, 0.4257], ["Ga", 0.3333, 1.0, 0.4257], ["Ga", 0.1667, 0.1667, 0.4257], ["Ga", 0.3333, 0.5, 0.4257], ["Ga", 0.5, 0.8333, 0.4257], ["Ga", 0.5, 0.3333, 0.4257], ["Ga", 0.6667, 0.6667, 0.4257], ["Ga", 0.8333, 1.0, 0.4257], ["Ga", 0.6667, 0.1667, 0.4257], ["Ga", 0.8333, 0.5, 0.4257], ["Ga", 0.0, 0.8333, 0.4257], ["Ga", 1.0, 0.3333, 0.4257], ["N", 0.0, 0.5, 0.4122], ["N", 0.1667, 0.8333, 0.4122], ["N", 0.0, 0.0, 0.4122], ["N", 0.1667, 0.3333, 0.4122], ["N", 0.3333, 0.6667, 0.4122], ["N", 0.3333, 0.1667, 0.4122], ["N", 0.5, 0.5, 0.4122], ["N", 0.6667, 0.8333, 0.4122], ["N", 0.5, 0.0, 0.4122], ["N", 0.6667, 0.3333, 0.4122], ["N", 0.8333, 0.6667, 0.4122], ["N", 0.8333, 0.1667, 0.4122], ["Ga", 0.0, 0.5, 0.3711], ["Ga", 0.1667, 0.8333, 0.3711], ["Ga", 0.0, 0.0, 0.3711], ["Ga", 0.1667, 0.3333, 0.3711], ["Ga", 0.3333, 0.6667, 0.3711], ["Ga", 0.3333, 0.1667, 0.3711], ["Ga", 0.5, 0.5, 0.3711], ["Ga", 0.6667, 0.8333, 0.3711], ["Ga", 0.5, 0.0, 0.3711], ["Ga", 0.6667, 0.3333, 0.3711], ["Ga", 0.8333, 0.6667, 0.3711], ["Ga", 0.8333, 0.1667, 0.3711], ["N", 0.1667, 0.6667, 0.3577], ["N", 0.3333, 1.0, 0.3577], ["N", 0.1667, 0.1667, 0.3577], ["N", 0.3333, 0.5, 0.3577], ["N", 0.5, 0.8333, 0.3577], ["N", 0.5, 0.3333, 0.3577], ["N", 0.6667, 0.6667, 0.3577], ["N", 0.8333, 1.0, 0.3577], ["N", 0.6667, 0.1667, 0.3577], ["N", 0.8333, 0.5, 0.3577], ["N", 0.0, 0.8333, 0.3577], ["N", 1.0, 0.3333, 0.3577], ["H", 0.3333, 1.0, 0.3363], ["H", 0.1667, 0.1667, 0.3363], ["H", 0.3333, 0.5, 0.3363], ["H", 0.5, 0.8333, 0.3363], ["H", 0.6667, 0.6667, 0.3363], ["H", 0.6667, 0.1667, 0.3363], ["H", 0.8333, 0.5, 0.3363], ["H", 0.0, 0.8333, 0.3363], ["H", 1.0, 0.3333, 0.3363], ["Ga", 0.9983, 0.5065, 0.9993], ["Ga", 0.1621, 0.8329, 0.0012], ["Ga", 0.9954, 0.0018, 0.9985], ["Ga", 0.1691, 0.3317, 0.9996], ["Ga", 0.3284, 0.6664, 0.9988], ["Ga", 0.3295, 0.1627, 0.0012], ["Ga", 0.4954, 0.4985, 0.0024], ["Ga", 0.6587, 0.8306, 0.9992], ["Ga", 0.4988, 0.9979, 0.0023], ["Ga", 0.6649, 0.3351, 0.0007], ["Ga", 0.8247, 0.6663, 0.9994], ["Ga", 0.8305, 0.1718, 0.9975], ["N", 0.1643, 0.6685, 0.014], ["N", 0.331, 0.9974, 0.0144], ["N", 0.1634, 0.1634, 0.0139], ["N", 0.3297, 0.5013, 0.0136], ["N", 0.494, 0.8281, 0.0141], ["N", 0.496, 0.3301, 0.0137], ["N", 0.6629, 0.667, 0.0148], ["N", 0.827, 0.0024, 0.0115], ["N", 0.6657, 0.169, 0.0137], ["N", 0.8312, 0.5027, 0.0131], ["N", 0.9931, 0.8329, 0.0126], ["N", 0.0012, 0.337, 0.0114], ["Ga", 0.167, 0.6669, 0.0545], ["Ga", 0.3331, 0.9995, 0.055], ["Ga", 0.166, 0.166, 0.0545], ["Ga", 0.3326, 0.5006, 0.0544], ["Ga", 0.4992, 0.8315, 0.0545], ["Ga", 0.4997, 0.3327, 0.0548], ["Ga", 0.6669, 0.6673, 0.0549], ["Ga", 0.8322, 0.0004, 0.0533], ["Ga", 0.6674, 0.1671, 0.0545], ["Ga", 0.8336, 0.501, 0.0543], ["Ga", 0.9986, 0.8334, 0.054], ["Ga", 0.0003, 0.3338, 0.0534], ["N", 0.0, 0.5, 0.068], ["N", 0.1667, 0.8333, 0.068], ["N", 0.0, 0.0, 0.068], ["N", 0.1667, 0.3333, 0.068], ["N", 0.3333, 0.6667, 0.068], ["N", 0.3333, 0.1667, 0.068], ["N", 0.5, 0.5, 0.068], ["N", 0.6667, 0.8333, 0.068], ["N", 0.5, 0.0, 0.068], ["N", 0.6667, 0.3333, 0.068], ["N", 0.8333, 0.6667, 0.068], ["N", 0.8333, 0.1667, 0.068], ["Ga", 0.0, 0.5, 0.1091], ["Ga", 0.1667, 0.8333, 0.1091], ["Ga", 0.0, 0.0, 0.1091], ["Ga", 0.1667, 0.3333, 0.1091], ["Ga", 0.3333, 0.6667, 0.1091], ["Ga", 0.3333, 0.1667, 0.1091], ["Ga", 0.5, 0.5, 0.1091], ["Ga", 0.6667, 0.8333, 0.1091], ["Ga", 0.5, 0.0, 0.1091], ["Ga", 0.6667, 0.3333, 0.1091], ["Ga", 0.8333, 0.6667, 0.1091], ["Ga", 0.8333, 0.1667, 0.1091], ["N", 0.1667, 0.6667, 0.1226], ["N", 0.3333, 1.0, 0.1226], ["N", 0.1667, 0.1667, 0.1226], ["N", 0.3333, 0.5, 0.1226], ["N", 0.5, 0.8333, 0.1226], ["N", 0.5, 0.3333, 0.1226], ["N", 0.6667, 0.6667, 0.1226], ["N", 0.8333, 1.0, 0.1226], ["N", 0.6667, 0.1667, 0.1226], ["N", 0.8333, 0.5, 0.1226], ["N", 0.0, 0.8333, 0.1226], ["N", 1.0, 0.3333, 0.1226], ["Ga", 0.1667, 0.6667, 0.1637], ["Ga", 0.3333, 1.0, 0.1637], ["Ga", 0.1667, 0.1667, 0.1637], ["Ga", 0.3333, 0.5, 0.1637], ["Ga", 0.5, 0.8333, 0.1637], ["Ga", 0.5, 0.3333, 0.1637], ["Ga", 0.6667, 0.6667, 0.1637], ["Ga", 0.8333, 1.0, 0.1637], ["Ga", 0.6667, 0.1667, 0.1637], ["Ga", 0.8333, 0.5, 0.1637], ["Ga", 0.0, 0.8333, 0.1637], ["Ga", 1.0, 0.3333, 0.1637], ["N", 0.0, 0.5, 0.1771], ["N", 0.1667, 0.8333, 0.1771], ["N", 0.0, 0.0, 0.1771], ["N", 0.1667, 0.3333, 0.1771], ["N", 0.3333, 0.6667, 0.1771], ["N", 0.3333, 0.1667, 0.1771], ["N", 0.5, 0.5, 0.1771], ["N", 0.6667, 0.8333, 0.1771], ["N", 0.5, 0.0, 0.1771], ["N", 0.6667, 0.3333, 0.1771], ["N", 0.8333, 0.6667, 0.1771], ["N", 0.8333, 0.1667, 0.1771], ["Ga", 0.0, 0.5, 0.2182], ["Ga", 0.1667, 0.8333, 0.2182], ["Ga", 0.0, 0.0, 0.2182], ["Ga", 0.1667, 0.3333, 0.2182], ["Ga", 0.3333, 0.6667, 0.2182], ["Ga", 0.3333, 0.1667, 0.2182], ["Ga", 0.5, 0.5, 0.2182], ["Ga", 0.6667, 0.8333, 0.2182], ["Ga", 0.5, 0.0, 0.2182], ["Ga", 0.6667, 0.3333, 0.2182], ["Ga", 0.8333, 0.6667, 0.2182], ["Ga", 0.8333, 0.1667, 0.2182], ["N", 0.1667, 0.6667, 0.2317], ["N", 0.3333, 1.0, 0.2317], ["N", 0.1667, 0.1667, 0.2317], ["N", 0.3333, 0.5, 0.2317], ["N", 0.5, 0.8333, 0.2317], ["N", 0.5, 0.3333, 0.2317], ["N", 0.6667, 0.6667, 0.2317], ["N", 0.8333, 1.0, 0.2317], ["N", 0.6667, 0.1667, 0.2317], ["N", 0.8333, 0.5, 0.2317], ["N", 0.0, 0.8333, 0.2317], ["N", 1.0, 0.3333, 0.2317], ["H", 0.3333, 1.0, 0.2531], ["H", 0.1667, 0.1667, 0.2531], ["H", 0.3333, 0.5, 0.2531], ["H", 0.5, 0.8333, 0.2531], ["H", 0.6667, 0.6667, 0.2531], ["H", 0.6667, 0.1667, 0.2531], ["H", 0.8333, 0.5, 0.2531], ["H", 0.0, 0.8333, 0.2531], ["H", 1.0, 0.3333, 0.2531], ["Si", 0.0539, 0.4012, 0.6489], ["O", 0.8963, 0.9069, 0.9106], ["Si", 0.464, 0.5425, 0.8958], ["O", 0.6665, 0.8009, 0.7909], ["Si", 0.1197, 0.5438, 0.7604], ["O", 0.4989, 0.1742, 0.8019], ["O", 0.6867, 0.2626, 0.709], ["Si", 0.7036, 0.409, 0.6991], ["O", 0.2883, 0.6479, 0.9604], ["O", 0.4661, 0.4848, 0.7569], ["O", 0.4596, 0.5538, 0.7022], ["O", 0.877, 0.7917, 0.7601], ["Sr", 0.4895, 0.3212, 0.9303], ["Si", 0.5112, 0.9972, 0.9332], ["Sr", 0.484, 0.1632, 0.7456], ["Sr", 0.0906, 0.365, 0.8247], ["Si", 0.6525, 0.1926, 0.8013], ["O", 0.2071, 0.6307, 0.854], ["Si", 0.0255, 0.7634, 0.8434], ["O", 0.8236, 0.3838, 0.9149], ["O", 0.8698, 0.5214, 0.6933], ["O", 0.4559, 0.6751, 0.8821], ["Sr", 0.5496, 0.6543, 0.8284], ["O", 0.6794, 0.8218, 0.6269], ["O", 0.2184, 0.3197, 0.9634], ["O", 0.0814, 0.1935, 0.9161], ["O", 0.4653, 0.9714, 0.6264], ["Sr", 0.9572, 0.734, 0.9247], ["O", 0.1551, 0.0089, 0.9216], ["O", 0.0799, 0.1313, 0.7156], ["O", 0.7861, 0.6654, 0.9604], ["O", 0.9198, 0.6237, 0.8261], ["Si", 0.2809, 0.8819, 0.6991], ["O", 0.2328, 0.0767, 0.7533], ["Si", 0.4813, 0.4587, 0.7234], ["O", 0.6494, 0.3155, 0.6251], ["O", 0.6156, 0.1597, 0.9242], ["O", 0.2841, 0.5693, 0.7587], ["Si", 0.3064, 0.7863, 0.8385], ["O", 0.7251, 0.0135, 0.6768], ["Si", 0.8134, 0.8273, 0.6433], ["O", 0.5163, 0.4996, 0.9641], ["O", 0.6027, 0.607, 0.9169], ["Si", 0.1444, 0.5771, 0.9435], ["O", 0.0443, 0.4922, 0.7282], ["O", 0.9949, 0.0222, 0.9609], ["O", 0.3576, 0.2896, 0.7186], ["O", 0.7813, 0.1906, 0.874], ["O", 0.9986, 0.4412, 0.8746], ["O", 0.1672, 0.371, 0.6318], ["Sr", 0.8983, 0.8768, 0.7133], ["Si", 0.8469, 0.0944, 0.6545], ["O", 0.9742, 0.4473, 0.6269], ["Si", 0.2533, 0.9931, 0.9446], ["O", 0.0117, 0.5599, 0.9612], ["O", 0.3952, 0.7778, 0.8138], ["O", 0.8985, 0.0842, 0.8427], ["Si", 0.8103, 0.8796, 0.7737], ["Si", 0.0166, 0.0317, 0.9273], ["O", 0.4736, 0.4541, 0.8707], ["O", 0.8873, 0.7667, 0.6233], ["O", 0.5437, 0.8993, 0.9133], ["O", 0.1865, 0.8323, 0.8308], ["Si", 0.3184, 0.4514, 0.7712], ["Si", 0.6349, 0.6489, 0.951], ["Sr", 0.4943, 0.8424, 0.7659], ["O", 0.1986, 0.2981, 0.7595], ["O", 0.1389, 0.6897, 0.7685], ["Si", 0.5112, 0.8422, 0.8822], ["O", 0.1587, 0.8538, 0.9625], ["Si", 0.5447, 0.3615, 0.6389], ["O", 0.1023, 0.517, 0.6744], ["Si", 0.7493, 0.0693, 0.8508], ["Si", 0.3271, 0.8299, 0.6381], ["O", 0.0308, 0.7054, 0.8749], ["Si", 0.831, 0.3507, 0.8819], ["Sr", 0.5767, 0.1132, 0.6676], ["O", 0.6415, 0.4971, 0.8226], ["O", 0.9417, 0.9893, 0.7955], ["Sr", 0.4043, 0.2904, 0.8294], ["O", 0.125, 0.7377, 0.7026], ["O", 0.3419, 0.6964, 0.6279], ["O", 0.6747, 0.1466, 0.7705], ["O", 0.3429, 0.1359, 0.9626], ["O", 0.0324, 0.4054, 0.7791], ["O", 0.6249, 0.7801, 0.9618], ["O", 0.8333, 0.219, 0.9597], ["Si", 0.1808, 0.3394, 0.9321], ["O", 0.983, 0.8832, 0.8411], ["O", 0.7881, 0.1267, 0.6261], ["Sr", 0.1027, 0.8685, 0.7792], ["O", 0.5501, 0.5017, 0.6273], ["O", 0.7581, 0.4176, 0.8628], ["O", 0.7889, 0.9647, 0.7479], ["O", 0.6744, 0.0929, 0.8244], ["O", 0.1876, 0.826, 0.6273], ["O", 0.4, 0.874, 0.8659], ["Sr", 0.2026, 0.175, 0.6701], ["Si", 0.035, 0.568, 0.6994], ["O", 0.3837, 0.229, 0.6314], ["O", 0.3597, 0.9733, 0.9242], ["O", 0.7744, 0.354, 0.8107], ["O", 0.0992, 0.4244, 0.9311], ["O", 0.3902, 0.9208, 0.7247], ["O", 0.5912, 0.3709, 0.672], ["O", 0.652, 0.9116, 0.8628], ["O", 0.1495, 0.1607, 0.8291], ["O", 0.3314, 0.4541, 0.8049], ["O", 0.7629, 0.7592, 0.6733], ["Si", 0.7506, 0.2776, 0.9423], ["O", 0.681, 0.3479, 0.9616], ["Sr", 0.5224, 0.7255, 0.6692], ["Si", 0.997, 0.0295, 0.8277], ["Si", 0.7678, 0.4746, 0.8296], ["O", 0.356, 0.8398, 0.6722], ["O", 0.3298, 0.4329, 0.9149], ["O", 0.1539, 0.6551, 0.9124], ["Sr", 0.8817, 0.2155, 0.7407], ["Si", 0.1038, 0.607, 0.8804], ["O", 0.93, 0.0041, 0.6472], ["Si", 0.2083, 0.1892, 0.7373], ["O", 0.525, 0.979, 0.9655], ["O", 0.633, 0.4634, 0.7223], ["O", 0.268, 0.0108, 0.6875], ["O", 0.9653, 0.2506, 0.6662]]}, "structure_after_r2scan": {"lattice_angstrom": [[9.567, 5.524, 0.0], [-9.567, 5.524, 0.0], [0.0, 0.0, 47.607]], "sites_fractional": [["Ga", 0.0012, 0.4961, 0.5904], ["Ga", 0.172, 0.8334, 0.59], ["Ga", 0.0037, 0.9998, 0.5848], ["Ga", 0.1727, 0.3441, 0.5922], ["Ga", 0.3371, 0.6682, 0.5881], ["Ga", 0.3464, 0.1743, 0.592], ["Ga", 0.5097, 0.5025, 0.5892], ["Ga", 0.6683, 0.8324, 0.5884], ["Ga", 0.5039, 0.0013, 0.5887], ["Ga", 0.6735, 0.3341, 0.5871], ["Ga", 0.8394, 0.6737, 0.5893], ["Ga", 0.8344, 0.1656, 0.5899], ["N", 0.1667, 0.6639, 0.5759], ["N", 0.3367, 0.0054, 0.5765], ["N", 0.1736, 0.1724, 0.5798], ["N", 0.3409, 0.5021, 0.5766], ["N", 0.5046, 0.8354, 0.5749], ["N", 0.5046, 0.3351, 0.5749], ["N", 0.6715, 0.6677, 0.5749], ["N", 0.8376, 0.0, 0.5756], ["N", 0.6706, 0.1658, 0.5752], ["N", 0.8399, 0.5059, 0.5765], ["N", 0.0104, 0.8377, 0.5749], ["N", 0.0029, 0.3298, 0.576], ["Ga", 0.166, 0.6659, 0.5351], ["Ga", 0.3336, 0.0011, 0.5354], ["Ga", 0.1695, 0.1694, 0.5356], ["Ga", 0.3346, 0.5004, 0.5353], ["Ga", 0.5006, 0.8337, 0.5345], ["Ga", 0.5002, 0.3335, 0.5346], ["Ga", 0.667, 0.6663, 0.5346], ["Ga", 0.8327, 0.0002, 0.5344], ["Ga", 0.6669, 0.1661, 0.5346], ["Ga", 0.8349, 0.5014, 0.5352], ["Ga", 0.0016, 0.8328, 0.5341], ["Ga", 0.0004, 0.3328, 0.5353], ["N", 0.0, 0.5, 0.5214], ["N", 0.1667, 0.8333, 0.5214], ["N", 0.0, 0.0, 0.5214], ["N", 0.1667, 0.3333, 0.5214], ["N", 0.3333, 0.6667, 0.5214], ["N", 0.3333, 0.1667, 0.5214], ["N", 0.5, 0.5, 0.5214], ["N", 0.6667, 0.8333, 0.5214], ["N", 0.5, 0.0, 0.5214], ["N", 0.6667, 0.3333, 0.5214], ["N", 0.8333, 0.6667, 0.5214], ["N", 0.8333, 0.1667, 0.5214], ["Ga", 0.0, 0.5, 0.4802], ["Ga", 0.1667, 0.8333, 0.4802], ["Ga", 0.0, 0.0, 0.4802], ["Ga", 0.1667, 0.3333, 0.4802], ["Ga", 0.3333, 0.6667, 0.4802], ["Ga", 0.3333, 0.1667, 0.4802], ["Ga", 0.5, 0.5, 0.4802], ["Ga", 0.6667, 0.8333, 0.4802], ["Ga", 0.5, 0.0, 0.4802], ["Ga", 0.6667, 0.3333, 0.4802], ["Ga", 0.8333, 0.6667, 0.4802], ["Ga", 0.8333, 0.1667, 0.4802], ["N", 0.1667, 0.6667, 0.4668], ["N", 0.3333, 1.0, 0.4668], ["N", 0.1667, 0.1667, 0.4668], ["N", 0.3333, 0.5, 0.4668], ["N", 0.5, 0.8333, 0.4668], ["N", 0.5, 0.3333, 0.4668], ["N", 0.6667, 0.6667, 0.4668], ["N", 0.8333, 1.0, 0.4668], ["N", 0.6667, 0.1667, 0.4668], ["N", 0.8333, 0.5, 0.4668], ["N", 0.0, 0.8333, 0.4668], ["N", 1.0, 0.3333, 0.4668], ["Ga", 0.1667, 0.6667, 0.4257], ["Ga", 0.3333, 1.0, 0.4257], ["Ga", 0.1667, 0.1667, 0.4257], ["Ga", 0.3333, 0.5, 0.4257], ["Ga", 0.5, 0.8333, 0.4257], ["Ga", 0.5, 0.3333, 0.4257], ["Ga", 0.6667, 0.6667, 0.4257], ["Ga", 0.8333, 1.0, 0.4257], ["Ga", 0.6667, 0.1667, 0.4257], ["Ga", 0.8333, 0.5, 0.4257], ["Ga", 0.0, 0.8333, 0.4257], ["Ga", 1.0, 0.3333, 0.4257], ["N", 0.0, 0.5, 0.4122], ["N", 0.1667, 0.8333, 0.4122], ["N", 0.0, 0.0, 0.4122], ["N", 0.1667, 0.3333, 0.4122], ["N", 0.3333, 0.6667, 0.4122], ["N", 0.3333, 0.1667, 0.4122], ["N", 0.5, 0.5, 0.4122], ["N", 0.6667, 0.8333, 0.4122], ["N", 0.5, 0.0, 0.4122], ["N", 0.6667, 0.3333, 0.4122], ["N", 0.8333, 0.6667, 0.4122], ["N", 0.8333, 0.1667, 0.4122], ["Ga", 0.0, 0.5, 0.3711], ["Ga", 0.1667, 0.8333, 0.3711], ["Ga", 0.0, 0.0, 0.3711], ["Ga", 0.1667, 0.3333, 0.3711], ["Ga", 0.3333, 0.6667, 0.3711], ["Ga", 0.3333, 0.1667, 0.3711], ["Ga", 0.5, 0.5, 0.3711], ["Ga", 0.6667, 0.8333, 0.3711], ["Ga", 0.5, 0.0, 0.3711], ["Ga", 0.6667, 0.3333, 0.3711], ["Ga", 0.8333, 0.6667, 0.3711], ["Ga", 0.8333, 0.1667, 0.3711], ["N", 0.1667, 0.6667, 0.3577], ["N", 0.3333, 1.0, 0.3577], ["N", 0.1667, 0.1667, 0.3577], ["N", 0.3333, 0.5, 0.3577], ["N", 0.5, 0.8333, 0.3577], ["N", 0.5, 0.3333, 0.3577], ["N", 0.6667, 0.6667, 0.3577], ["N", 0.8333, 1.0, 0.3577], ["N", 0.6667, 0.1667, 0.3577], ["N", 0.8333, 0.5, 0.3577], ["N", 0.0, 0.8333, 0.3577], ["N", 1.0, 0.3333, 0.3577], ["H", 0.3333, 1.0, 0.3363], ["H", 0.1667, 0.1667, 0.3363], ["H", 0.3333, 0.5, 0.3363], ["H", 0.5, 0.8333, 0.3363], ["H", 0.6667, 0.6667, 0.3363], ["H", 0.6667, 0.1667, 0.3363], ["H", 0.8333, 0.5, 0.3363], ["H", 0.0, 0.8333, 0.3363], ["H", 1.0, 0.3333, 0.3363], ["Ga", 0.9968, 0.5048, 0.9995], ["Ga", 0.161, 0.8318, 0.0011], ["Ga", 0.9933, 0.0002, 0.9989], ["Ga", 0.1669, 0.3301, 0.9998], ["Ga", 0.3262, 0.6644, 0.9986], ["Ga", 0.3268, 0.1607, 0.001], ["Ga", 0.4937, 0.4965, 0.0024], ["Ga", 0.6567, 0.8282, 0.9993], ["Ga", 0.4964, 0.9958, 0.0024], ["Ga", 0.6631, 0.3328, 0.0008], ["Ga", 0.8231, 0.6649, 0.9995], ["Ga", 0.8292, 0.17, 0.9979], ["N", 0.163, 0.6674, 0.0139], ["N", 0.3294, 0.9966, 0.0144], ["N", 0.1618, 0.162, 0.014], ["N", 0.3284, 0.4999, 0.0136], ["N", 0.4922, 0.8264, 0.014], ["N", 0.4942, 0.328, 0.0136], ["N", 0.6615, 0.6651, 0.0149], ["N", 0.8249, 0.0003, 0.0118], ["N", 0.6638, 0.1666, 0.0137], ["N", 0.8294, 0.5012, 0.0131], ["N", 0.9918, 0.8316, 0.0126], ["N", 0.9995, 0.3356, 0.0116], ["Ga", 0.1669, 0.6669, 0.0544], ["Ga", 0.3328, 0.9995, 0.0549], ["Ga", 0.1658, 0.1659, 0.0545], ["Ga", 0.3324, 0.5006, 0.0544], ["Ga", 0.4988, 0.8312, 0.0545], ["Ga", 0.4993, 0.3323, 0.0547], ["Ga", 0.6667, 0.6671, 0.0549], ["Ga", 0.8318, 0.0001, 0.0534], ["Ga", 0.667, 0.1668, 0.0545], ["Ga", 0.8334, 0.5009, 0.0542], ["Ga", 0.9984, 0.8332, 0.0539], ["Ga", 0.0001, 0.3337, 0.0535], ["N", 0.0, 0.5, 0.068], ["N", 0.1667, 0.8333, 0.068], ["N", 0.0, 0.0, 0.068], ["N", 0.1667, 0.3333, 0.068], ["N", 0.3333, 0.6667, 0.068], ["N", 0.3333, 0.1667, 0.068], ["N", 0.5, 0.5, 0.068], ["N", 0.6667, 0.8333, 0.068], ["N", 0.5, 0.0, 0.068], ["N", 0.6667, 0.3333, 0.068], ["N", 0.8333, 0.6667, 0.068], ["N", 0.8333, 0.1667, 0.068], ["Ga", 0.0, 0.5, 0.1091], ["Ga", 0.1667, 0.8333, 0.1091], ["Ga", 0.0, 0.0, 0.1091], ["Ga", 0.1667, 0.3333, 0.1091], ["Ga", 0.3333, 0.6667, 0.1091], ["Ga", 0.3333, 0.1667, 0.1091], ["Ga", 0.5, 0.5, 0.1091], ["Ga", 0.6667, 0.8333, 0.1091], ["Ga", 0.5, 0.0, 0.1091], ["Ga", 0.6667, 0.3333, 0.1091], ["Ga", 0.8333, 0.6667, 0.1091], ["Ga", 0.8333, 0.1667, 0.1091], ["N", 0.1667, 0.6667, 0.1226], ["N", 0.3333, 1.0, 0.1226], ["N", 0.1667, 0.1667, 0.1226], ["N", 0.3333, 0.5, 0.1226], ["N", 0.5, 0.8333, 0.1226], ["N", 0.5, 0.3333, 0.1226], ["N", 0.6667, 0.6667, 0.1226], ["N", 0.8333, 1.0, 0.1226], ["N", 0.6667, 0.1667, 0.1226], ["N", 0.8333, 0.5, 0.1226], ["N", 0.0, 0.8333, 0.1226], ["N", 1.0, 0.3333, 0.1226], ["Ga", 0.1667, 0.6667, 0.1637], ["Ga", 0.3333, 1.0, 0.1637], ["Ga", 0.1667, 0.1667, 0.1637], ["Ga", 0.3333, 0.5, 0.1637], ["Ga", 0.5, 0.8333, 0.1637], ["Ga", 0.5, 0.3333, 0.1637], ["Ga", 0.6667, 0.6667, 0.1637], ["Ga", 0.8333, 1.0, 0.1637], ["Ga", 0.6667, 0.1667, 0.1637], ["Ga", 0.8333, 0.5, 0.1637], ["Ga", 0.0, 0.8333, 0.1637], ["Ga", 1.0, 0.3333, 0.1637], ["N", 0.0, 0.5, 0.1771], ["N", 0.1667, 0.8333, 0.1771], ["N", 0.0, 0.0, 0.1771], ["N", 0.1667, 0.3333, 0.1771], ["N", 0.3333, 0.6667, 0.1771], ["N", 0.3333, 0.1667, 0.1771], ["N", 0.5, 0.5, 0.1771], ["N", 0.6667, 0.8333, 0.1771], ["N", 0.5, 0.0, 0.1771], ["N", 0.6667, 0.3333, 0.1771], ["N", 0.8333, 0.6667, 0.1771], ["N", 0.8333, 0.1667, 0.1771], ["Ga", 0.0, 0.5, 0.2182], ["Ga", 0.1667, 0.8333, 0.2182], ["Ga", 0.0, 0.0, 0.2182], ["Ga", 0.1667, 0.3333, 0.2182], ["Ga", 0.3333, 0.6667, 0.2182], ["Ga", 0.3333, 0.1667, 0.2182], ["Ga", 0.5, 0.5, 0.2182], ["Ga", 0.6667, 0.8333, 0.2182], ["Ga", 0.5, 0.0, 0.2182], ["Ga", 0.6667, 0.3333, 0.2182], ["Ga", 0.8333, 0.6667, 0.2182], ["Ga", 0.8333, 0.1667, 0.2182], ["N", 0.1667, 0.6667, 0.2317], ["N", 0.3333, 1.0, 0.2317], ["N", 0.1667, 0.1667, 0.2317], ["N", 0.3333, 0.5, 0.2317], ["N", 0.5, 0.8333, 0.2317], ["N", 0.5, 0.3333, 0.2317], ["N", 0.6667, 0.6667, 0.2317], ["N", 0.8333, 1.0, 0.2317], ["N", 0.6667, 0.1667, 0.2317], ["N", 0.8333, 0.5, 0.2317], ["N", 0.0, 0.8333, 0.2317], ["N", 1.0, 0.3333, 0.2317], ["H", 0.3333, 1.0, 0.2531], ["H", 0.1667, 0.1667, 0.2531], ["H", 0.3333, 0.5, 0.2531], ["H", 0.5, 0.8333, 0.2531], ["H", 0.6667, 0.6667, 0.2531], ["H", 0.6667, 0.1667, 0.2531], ["H", 0.8333, 0.5, 0.2531], ["H", 0.0, 0.8333, 0.2531], ["H", 1.0, 0.3333, 0.2531], ["Si", 0.0674, 0.4041, 0.6481], ["O", 0.8809, 0.8981, 0.9118], ["Si", 0.4579, 0.5357, 0.8958], ["O", 0.6544, 0.7878, 0.7909], ["Si", 0.1285, 0.5468, 0.76], ["O", 0.4936, 0.1639, 0.804], ["O", 0.6948, 0.261, 0.7082], ["Si", 0.708, 0.4064, 0.6989], ["O", 0.2816, 0.6398, 0.9605], ["O", 0.4594, 0.4619, 0.7578], ["O", 0.4556, 0.5407, 0.7039], ["O", 0.8605, 0.7959, 0.7565], ["Sr", 0.4869, 0.3166, 0.9302], ["Si", 0.5007, 0.9907, 0.9329], ["Sr", 0.4812, 0.1498, 0.7447], ["Sr", 0.0843, 0.3571, 0.825], ["Si", 0.6489, 0.1893, 0.8022], ["O", 0.1987, 0.6204, 0.8545], ["Si", 0.0187, 0.756, 0.8433], ["O", 0.8165, 0.376, 0.9151], ["O", 0.8746, 0.5208, 0.693], ["O", 0.4452, 0.6662, 0.8824], ["Sr", 0.5381, 0.6408, 0.8283], ["O", 0.6746, 0.8156, 0.6263], ["O", 0.2109, 0.3165, 0.9635], ["O", 0.0742, 0.1857, 0.9163], ["O", 0.4717, 0.9703, 0.6265], ["Sr", 0.9492, 0.7285, 0.9241], ["O", 0.1397, 0.9958, 0.9217], ["O", 0.0811, 0.1072, 0.7148], ["O", 0.7819, 0.6616, 0.9605], ["O", 0.9091, 0.6184, 0.8259], ["Si", 0.2993, 0.8729, 0.6987], ["O", 0.2349, 0.0694, 0.7551], ["Si", 0.4784, 0.443, 0.7242], ["O", 0.6556, 0.3194, 0.625], ["O", 0.6122, 0.1515, 0.9243], ["O", 0.2863, 0.5586, 0.7579], ["Si", 0.2969, 0.7751, 0.8388], ["O", 0.757, 0.0287, 0.6799], ["Si", 0.8047, 0.8147, 0.6431], ["O", 0.5132, 0.4955, 0.9642], ["O", 0.5965, 0.6024, 0.917], ["Si", 0.1383, 0.5701, 0.9432], ["O", 0.0499, 0.4975, 0.7281], ["O", 0.9885, 0.0181, 0.9614], ["O", 0.3553, 0.2742, 0.7186], ["O", 0.7672, 0.1841, 0.873], ["O", 0.9893, 0.4324, 0.8747], ["O", 0.1898, 0.3928, 0.6302], ["Sr", 0.8484, 0.8929, 0.7119], ["Si", 0.863, 0.0953, 0.6544], ["O", 0.9778, 0.4432, 0.6271], ["Si", 0.2451, 0.9887, 0.9441], ["O", 0.0058, 0.5516, 0.9613], ["O", 0.3875, 0.7615, 0.8153], ["O", 0.89, 0.0733, 0.844], ["Si", 0.7981, 0.8776, 0.7741], ["Si", 0.0047, 0.0236, 0.9277], ["O", 0.4698, 0.4479, 0.8709], ["O", 0.8758, 0.7458, 0.6245], ["O", 0.529, 0.8881, 0.9137], ["O", 0.1779, 0.8204, 0.8304], ["Si", 0.3113, 0.4353, 0.7709], ["Si", 0.6306, 0.6452, 0.951], ["Sr", 0.4741, 0.8242, 0.7678], ["O", 0.1886, 0.2853, 0.7579], ["O", 0.1626, 0.6991, 0.7678], ["Si", 0.5, 0.8334, 0.8822], ["O", 0.1572, 0.8492, 0.9624], ["Si", 0.5456, 0.3564, 0.6391], ["O", 0.1078, 0.5138, 0.6744], ["Si", 0.7406, 0.0608, 0.8506], ["Si", 0.335, 0.8274, 0.6381], ["O", 0.0224, 0.6961, 0.8746], ["Si", 0.8218, 0.3442, 0.8818], ["Sr", 0.588, 0.1038, 0.6686], ["O", 0.6307, 0.4845, 0.8223], ["O", 0.9305, 0.9724, 0.7968], ["Sr", 0.3935, 0.2767, 0.8297], ["O", 0.1365, 0.7391, 0.701], ["O", 0.3422, 0.6928, 0.6262], ["O", 0.6766, 0.1626, 0.7704], ["O", 0.3322, 0.1323, 0.9622], ["O", 0.0353, 0.4124, 0.7793], ["O", 0.6194, 0.7752, 0.9622], ["O", 0.8291, 0.2129, 0.96], ["Si", 0.1744, 0.3323, 0.9319], ["O", 0.979, 0.8776, 0.8428], ["O", 0.7938, 0.1245, 0.6271], ["Sr", 0.0791, 0.8494, 0.7759], ["O", 0.5412, 0.4941, 0.6279], ["O", 0.751, 0.4182, 0.8641], ["O", 0.7772, 0.9776, 0.7518], ["O", 0.6725, 0.0812, 0.8226], ["O", 0.1954, 0.828, 0.6282], ["O", 0.3884, 0.8658, 0.8663], ["Sr", 0.2103, 0.1464, 0.6715], ["Si", 0.041, 0.5692, 0.6988], ["O", 0.3866, 0.2225, 0.6314], ["O", 0.3542, 0.9776, 0.923], ["O", 0.7719, 0.3462, 0.8135], ["O", 0.0948, 0.4193, 0.93], ["O", 0.4001, 0.9059, 0.7253], ["O", 0.5934, 0.369, 0.672], ["O", 0.6415, 0.9053, 0.8634], ["O", 0.1394, 0.154, 0.8293], ["O", 0.3203, 0.4384, 0.8046], ["O", 0.745, 0.7446, 0.6724], ["Si", 0.7458, 0.2702, 0.9425], ["O", 0.6751, 0.3396, 0.9618], ["Sr", 0.4913, 0.6558, 0.6626], ["Si", 0.9887, 0.0203, 0.8285], ["Si", 0.759, 0.4679, 0.8304], ["O", 0.3668, 0.824, 0.6717], ["O", 0.3247, 0.4233, 0.9149], ["O", 0.1457, 0.6493, 0.9125], ["Sr", 0.8764, 0.2262, 0.7426], ["Si", 0.0948, 0.5981, 0.8806], ["O", 0.9292, 0.9905, 0.646], ["Si", 0.2053, 0.1743, 0.7375], ["O", 0.5062, 0.9697, 0.9653], ["O", 0.6321, 0.4522, 0.7227], ["O", 0.3131, 0.0157, 0.687], ["O", 0.9932, 0.2489, 0.6635]]}, "definitions": "The barrier for holes is the channel's valence edge less the insulator's, and that for electrons is the insulator's conduction edge less the channel's. By our own rule, the glass's valence edge passes over one filled level for every 20 anions, which in oxides usually puts it 0.2 to 0.7 eV under the highest, and with nitrogen can put it further. Its conduction edge passes over up to as many empty levels that are spread over fewer than ten atoms.", "run_times": ["r²SCAN and HSE06 on the channel's crystal (4 atoms): 11 s on 16 vCPUs (Intel Xeon).", "melt, quench and vibrations of the glass with PET-MAD, 6 runs (108 atoms): 1,005 to 2,732 s each on 4 vCPUs (AMD EPYC, Intel Xeon).", "r²SCAN relaxation of the glass in the DFT code, 6 runs (108 atoms): 101 to 425 s each on 16 vCPUs (AMD EPYC, Intel Xeon).", "levels of the glass in the DFT code, once with HSE06 and twice with dielectric-dependent PBE0, 6 runs (108 atoms): 180 to 678 s each on 16 vCPUs (AMD EPYC, Intel Xeon).", "melt and quench of the insulator on the channel with PET-MAD, 10 runs (293 atoms): 996 to 2,122 s each on 16 vCPUs (AMD EPYC, Intel Xeon).", "r²SCAN relaxation of the stack in the DFT code, 10 runs (383 atoms): 360 to 861 s each on 16 vCPUs (AMD EPYC, Intel Xeon)."]}